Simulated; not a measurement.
{"formula": "FeAgAl2", "space_group": "P4/mmm", "property": "magnetic moments under pressure", "method": {"name": "r²SCAN, from cells of slightly less and more volume with the shape and atoms relaxed, at 0 K", "program": "dft", "known_error": "In our tests of r²SCAN on three strongly magnetic metals, the net moment's fall with pressure was within 12% of the measured one in two of them, but three times too small in YFe₂, and in 29 crystals whose d ln m/d ln V was 1 or more, another meta-GGA found no magnetic order in half, and typically differed by a factor of two in the rest."}, "notes": ["The remaining notes are on the crystal's structure and ground state.", "r²SCAN puts the magnetic metals Cr, Fe and Co too low in energy beside many of their compounds, so one that has been made can seem unstable, most of all where that element is among its competing phases.", "r²SCAN can give a metal moments that are too large, or that the real one lacks, and can choose the wrong order."], "values": {"log_moment_slope_with_log_volume": 2.05, "hydrostatic_bulk_modulus_GPa": 117}, "structure": {"cell": {"a": 2.963, "c": 6.375}, "sites": [["Fe", "1a", 0, 0, 0], ["Ag", "1b", 0, 0, 0.5], ["Al", "2h", 0.5, 0.5, 0.211]], "relaxed_in": "r²SCAN", "starting_structure": "a calculated one from the Alexandria database"}, "ground_state": {"method": "r²SCAN", "program": "dft", "energy_above_hull_meV_per_atom": 41, "magnetic_order": "antiferromagnetic"}, "notes_on_the_results": {"notes": ["With 2% less and more volume (steps of 0.02 in ln V), and the shape and atoms relaxed, in the same magnetic order, the pressure changes by +2.46 and −2.24 GPa, which is a bulk modulus of 117 GPa. Each 1% of volume changes a by 0.23% and c by 0.53%.", "The integral of the spin density's size, which is 0.44 μB per atom, changes by −4.19% when squeezed and by +4.00% when stretched, so d ln m/d ln V is 2.05."]}, "run_times": {"this_property": ["r²SCAN relaxation in a fixed cell, 7 runs (8 atoms, 810 k-points, spin-polarised): from 8 s (1 step) to 15 s (3 steps) on 16 vCPUs (AMD EPYC), summing to 75 s."]}}